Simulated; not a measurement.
{"formula": "AgMn(PO4)2", "space_group": "P-1", "property": "electric field gradients and quadrupole couplings", "method": {"name": "r²SCAN+U (U = 1.7 eV on Mn)", "program": "dft", "known_error": "In our tests on 74 crystals, none a known magnet or with a U, 83 quadrupole couplings lay typically 10% from the measured ones, but small ones can be far off, and in four salts with nearly degenerate d orbitals Fe's Mössbauer splittings were mostly 1.6 to 3 times too large."}, "notes": ["The gradients are for atoms at rest. Vzz is the tensor's principal value of largest size. A coupling is the size of eQVzz/h, for the isotope's tabulated quadrupole moment Q (Stone, IAEA, INDC(NDS)-0833, 2021). A site's number counts its element's sites in the structure's order.", "The gradients are those of the magnetic state, whose order, uneven filling of the orbitals or slight distortion can give a site a gradient or an asymmetry that the structure's symmetry forbids. Where it makes a site's atoms differ, the largest is given. An NQR line leaves out the hyperfine field of that order, which would split it.", "The remaining notes are on the crystal's structure and ground state.", "r²SCAN+U can choose the wrong magnetic order, or give one to a crystal that really has none."], "caution": "The crystal's structure or ground state is in some doubt; see the notes after the results.", "values": {"sites": {"Ag": {"Vzz_1e21_V_per_m2": -9.83, "asymmetry": 0.34}, "Mn": {"Vzz_1e21_V_per_m2": -1.67, "asymmetry": 0.58, "Vzz_axis": "at 17° to its shortest bond (to O)", "isotope": "55Mn", "quadrupole_coupling_size_MHz": 13.3, "highest_NQR_line_MHz": 3.78}, "P": {"Vzz_1e21_V_per_m2": -1.08, "asymmetry": 0.66}, "O1": {"Vzz_1e21_V_per_m2": 11.0, "asymmetry": 0.49, "isotope": "17O", "quadrupole_coupling_size_MHz": 6.81, "highest_NQR_line_MHz": 1.96}, "O2": {"Vzz_1e21_V_per_m2": 10.4, "asymmetry": 0.72, "isotope": "17O", "quadrupole_coupling_size_MHz": 6.43, "highest_NQR_line_MHz": 1.78}, "O3": {"Vzz_1e21_V_per_m2": -9.88, "asymmetry": 0.61, "isotope": "17O", "quadrupole_coupling_size_MHz": 6.11, "highest_NQR_line_MHz": 1.72}, "O4": {"Vzz_1e21_V_per_m2": 10.0, "asymmetry": 0.38, "isotope": "17O", "quadrupole_coupling_size_MHz": 6.19, "highest_NQR_line_MHz": 1.81}}}, "structure": {"cell": {"a": 4.697, "b": 4.725, "c": 7.883, "alpha": 83.02, "beta": 83.57, "gamma": 60.62}, "sites": [["Ag", "1a", 0, 0, 0], ["Mn", "1h", 0.5, 0.5, 0.5], ["P", "2i", 0.1895, 0.1958, 0.2987], ["O", "2i", 0.1413, 0.5251, 0.6412], ["O", "2i", 0.2166, 0.8607, 0.3577], ["O", "2i", 0.2184, 0.2202, 0.1018], ["O", "2i", 0.4762, 0.2229, 0.3563]], "relaxed_in": "r²SCAN+U (U = 1.7 eV on Mn)", "starting_structure": "a calculated one from the Alexandria database"}, "ground_state": {"method": "r²SCAN+U", "program": "dft", "energy_above_hull_meV_per_atom": 72, "magnetic_order": "ferrimagnetic"}, "notes_on_the_results": {"notes": ["By Löwdin's projections, Mn's d orbitals hold 4.87 electrons, and dxy + dx²−y² − (dxz + dyz)/2 − dz² is −0.02, with z along the axis of Vzz. These counts move charge from anions to cations, so they compare only between sites with like neighbours, and to about 0.03 electron. A positive imbalance makes Vzz more positive, but uneven p orbitals, which aren't counted, often outweigh it.", "The remaining notes are on the crystal's structure and ground state.", "The crystal's relaxation moved far from the starting structure.", "The crystal's relaxation began in space group R-3 with 12 atoms in the primitive cell, and didn't keep that symmetry.", "The electrons with a U may settle in several states, and this is the lowest that a search found in this cell.", "The crystal has moments on Ag, which has no U, and in our tests on such compounds so narrow a gap in r²SCAN+U was typically a seventh of HSE06's."]}, "run_times": {"this_property": ["r²SCAN+U single point with electric field gradients, 2 runs (12 atoms, spin-polarised): 66 s (660 k-points) and 2.0 min (1,372 k-points) on 16 vCPUs (AMD EPYC).", "r²SCAN+U single point (12 atoms, 660 k-points, spin-polarised): 98 s on 16 vCPUs (AMD EPYC).", "Together these used 76 vCPU-minutes."]}}